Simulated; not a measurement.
{"formula": "Li2NbO3", "space_group": "C2/m", "property": "relaxed structure and formation energy", "method": {"name": "r²SCAN", "program": "dft", "known_error": "On oxides and halides in our tests, it missed measured formation enthalpies by 0.07 eV per atom and volumes by 1% on average. Its competing phases and elements may have used any of our builds. Put on one zero, their energies agreed within 0.13 meV per atom in nine of ten, but about one magnetic run in fifty ended in another state."}, "notes": ["A learned potential took the relaxation's first steps, and DFT finished it. No distortion of lower symmetry was looked for, except any that an order of spins or orbitals brings, so the crystal may be unstable against one.", "The hull is built from a list of measured and predicted phases of these elements, in the same method. Most of those were relaxed by a learned potential and then loosely by DFT, which in a few left the potential's cell as it was.", "In our tests the cohesive energies of 22 transition metals missed by 0.4 eV per atom on average, and a compound carries its elements' errors in proportion.", "A label such as Li1 counts that element's sites, in the structure's order.", "The formation energy is relative to bcc Li, bcc Nb and O₂ molecules."], "values": {"formation_energy_eV_per_atom": -2.545, "energy_above_hull_meV_per_atom": 76, "cohesive_energy_eV_per_atom": 5.56, "band_gap_eV": 0.77, "gap_is_direct": false, "least_direct_gap_eV": 1.21, "density_g_per_cm3": 4.49, "volume_Å3_per_atom": 9.54, "magnetic_order": "none", "dimensions_of_bonding": 3, "is_polar": false, "nearest_neighbours_Å": {"Nb–O": 1.97, "Li–O": 2.03}, "neighbours": {"Li1": "6 O (2 at 2.07 and 4 at 2.20 Å) [LiO₆ octahedron, angles 87 to 93°]", "Li2": "6 O at 2.15 Å [LiO₆ octahedron, angles 87 to 93°]", "Li3": "6 O (2 at 2.03, 2 at 2.18 and 2 at 2.27 Å) [LiO₆ octahedron, uneven bonds, angles 83 to 94°]", "Nb": "6 O (2 at 1.97, 2 at 2.07 and 2 at 2.18 Å) and 1 Nb at 2.64 Å [NbO₆ octahedron, uneven bonds, angles 81 to 101°]", "O1": "4 Li (2 at 2.03, 1 at 2.07 and 1 at 2.15 Å) and 2 Nb at 2.07 Å", "O2": "2 Nb at 1.97 and 2.18 Å and 4 Li at 2.15 to 2.27 Å"}, "shortest_distances_of_other_pairs_Å": {"Li–Li": 2.76, "Li–Nb": 2.92}, "lowest_mixture_of_other_formulas": [{"formula": "Li3NbO4", "space_group": "I-43m", "share_of_atoms": 0.667, "formation_energy_eV_per_atom": -2.628, "structure_is_from": "the Materials Project"}, {"formula": "LiNbO2", "space_group": "P6_3/mmc", "share_of_atoms": 0.333, "formation_energy_eV_per_atom": -2.607, "structure_is_from": "the Materials Project"}], "energy_above_that_mixture_meV_per_atom": 76}, "structure": {"cell": {"a": 5.215, "b": 8.829, "c": 5.223, "beta": 107.83}, "sites": [["Li", "2a", 0, 0, 0], ["Li", "2d", 0, 0.5, 0.5], ["Li", "4g", 0, 0.3435, 0], ["Nb", "4h", 0, 0.1494, 0.5], ["O", "4i", 0.2538, 0, 0.7631], ["O", "8j", 0.237, 0.1733, 0.2733]], "relaxed_in": "r²SCAN", "before_relaxation": {"source": "a calculated one from the Open Quantum Materials Database", "space_group": "C2/m", "cell": {"a": 5.208, "b": 8.881, "c": 5.204, "beta": 108.12}, "sites": [["Li", "2a", 0, 0, 0], ["Li", "2d", 0, 0.5, 0.5], ["Li", "4g", 0, 0.3417, 0], ["Nb", "4h", 0, 0.1498, 0.5], ["O", "4i", 0.2571, 0, 0.7663], ["O", "8j", 0.2381, 0.1723, 0.2684]]}}, "notes_on_the_results": {"notes": ["Through their 6 O, Li1 and Li3 each share edges with 8 Li and 4 Nb, and corners with 2 Li (Li–O–Li 172 to 177°) and 4 Nb. Through its 6 O, Li2 shares edges with 6 Li and 6 Nb, and corners with 6 Li (Li–O–Li 172 to 177°). Through its 6 O, Nb shares edges with 9 Li and 3 Nb, and corners with 6 Li.", "Another structure of this formula, one from the Materials Project in space group C2/c, lies 34 meV per atom above the crystal.", "No lower state came from starting with parallel or opposed spins.", "The band gap is indirect, from the zone-boundary point k = (0, 0, 0.5) to the zone-boundary point k = (0.5, 0.5, −0.5). The least direct gap lies at a point near k = (0.37, 0.43, −0.6). Here k is in the reciprocal axes of the conventional cell.", "At its size, the gap in r²SCAN is typically 20 to 40% too narrow, by our tests, and can be under half the real one."]}, "run_times": {"relaxation_and_ground_state": ["The learned potential PET-MAD, first guess at the structure, which DFT may not use (12 atoms): 13 s on 4 vCPUs (Intel Xeon).", "r²SCAN single point, 5 runs (12 atoms): from 8 s (84 k-points, spin-polarised) to 19 s (96 k-points, spin-polarised, light settings) on 4 vCPUs (AMD EPYC), summing to 66 s.", "r²SCAN relaxation (12 atoms, 192 k-points, 9 steps): 9 s on 16 vCPUs (AMD EPYC).", "r²SCAN single point with band energies (12 atoms, 216 k-points, bands at 302 k-points): 9 s on 16 vCPUs (AMD EPYC).", "r²SCAN single point with band energies, 2 runs (12 atoms, 216 k-points): 10 s (bands at 30 k-points) and 14 s (bands at 52 k-points) on 4 vCPUs (AMD EPYC).", "Together these used 12 vCPU-minutes."]}}